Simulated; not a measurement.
{"formula": "ScZrCo4", "space_group": "F-43m", "property": "magnetic moments under pressure", "method": {"name": "r²SCAN, from cells of slightly less and more volume with the shape and atoms relaxed, at 0 K", "program": "dft", "known_error": "In our tests of r²SCAN on three strongly magnetic metals, the net moment's fall with pressure was within 12% of the measured one in two of them, but three times too small in YFe₂, and in 29 crystals whose d ln m/d ln V was 1 or more, another meta-GGA found no magnetic order in half, and typically differed by a factor of two in the rest."}, "notes": ["The remaining notes are on the crystal's structure and ground state.", "r²SCAN puts the magnetic metals Cr, Fe and Co too low in energy beside many of their compounds, so one that has been made can seem unstable, most of all where that element is among its competing phases.", "r²SCAN can give a metal moments that are too large, or that the real one lacks, and can choose the wrong order."], "values": {"log_moment_slope_with_log_volume": 1.66, "hydrostatic_bulk_modulus_GPa": 153}, "structure": {"cell": {"a": 6.907}, "sites": [["Sc", "4a", 0, 0, 0], ["Zr", "4c", 0.25, 0.25, 0.25], ["Co", "16e", 0.6251, 0.6251, 0.6251]], "relaxed_in": "r²SCAN", "starting_structure": "a calculated one from the Alexandria database"}, "ground_state": {"method": "r²SCAN", "program": "dft", "energy_above_hull_meV_per_atom": 14, "magnetic_order": "ferromagnetic"}, "notes_on_the_results": {"notes": ["With 2% less and more volume (steps of 0.02 in ln V), and the shape and atoms relaxed, in the same magnetic order, the pressure changes by +3.20 and −2.91 GPa, which is a bulk modulus of 153 GPa.", "The integral of the spin density's size, which is 1.23 μB per atom, changes by −3.30% when squeezed and by +3.32% when stretched, so d ln m/d ln V is 1.66. The net moment changes by −0.098 and +0.110 μB per formula unit."]}, "run_times": {"this_property": ["r²SCAN relaxation in a fixed cell, 3 runs (6 atoms, 10×10×10 k-mesh, spin-polarised): from 8 s (1 step) to 9 s (2 steps) on 16 vCPUs (AMD EPYC), summing to 26 s."]}}